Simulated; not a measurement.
{"formula": "Pb3ZrTi2O9", "space_group": "Cm", "property": "point defect", "of": {"defect": "Ti on Zr's site"}, "method": {"name": "DD-RSH-CAM supercell at one k-point, with the atoms held where r²SCAN left them after a search in PBEsol, and corrected for its size", "program": "VASP 6.6.1, with our DFT code for the band gap and the permittivities, and pydefect 0.10.1 for the correction"}, "notes": ["Charges from +4 to −2 were calculated, in a supercell of 90 atoms whose images lie 10.3 Å apart. There, at one mean-value k-point, away from Γ, VASP relaxed 23 defect structures with PBEsol, and then, with r²SCAN, the best at each charge that the defect held. A relaxation stops, often at its first step in the second functional, once it is predicted to gain under 4 meV more in the first or 8 meV in the second, and that gain is counted. One that runs out of steps may have up to 50 meV left. The size correction (after Kumagai and Oba) uses a static permittivity of 22 to 172 by axis.", "Where Ti has a partly filled d or f shell, its levels are less sure, since its structures and spins come from semilocal functionals, and a hybrid too can misplace such a shell.", "An electron that might trap itself beside it wasn't sought. This Ti has no valence electron left to give once the defect's charge is 0, so at +4 the further holes are on the host's atoms. Only the nearest neighbours are listed, so longer bonds may be left out.", "The remaining notes are on the crystal's structure and ground state.", "The gap in r²SCAN is typically 20 to 30% too narrow, by our tests."], "caution": "Some of these results are doubtful; see the notes after them.", "structure": {"cell": {"a": 10.277, "b": 5.603, "c": 7.035, "beta": 85.87}, "sites": [["Pb", "2a", 0, 0, 0], ["Pb", "2a", 0.3346, 0, 0.3257], ["Pb", "2a", 0.6577, 0, 0.6918], ["Zr", "2a", 0.976, 0, 0.4957], ["Ti", "2a", 0.3055, 0, 0.8242], ["Ti", "2a", 0.6511, 0, 0.1651], ["O", "2a", 0.1192, 0, 0.6615], ["O", "2a", 0.4409, 0, -0.0332], ["O", "2a", 0.7878, 0, 0.3039], ["O", "4b", 0.0345, 0.2623, 0.297], ["O", "4b", 0.1962, 0.2527, -0.0254], ["O", "4b", 0.358, 0.2449, 0.6414]], "relaxed_in": "r²SCAN", "starting_structure": "a calculated one from the Materials Project"}, "values": {"host_band_gap_eV": 4.0, "stable_charges": [4, 0, -1], "transition_levels": [{"charges": "+4/0", "above_valence_band_eV": 0.47, "below_conduction_band_eV": 3.53}, {"charges": "0/-1", "above_valence_band_eV": 3.61, "below_conduction_band_eV": 0.39}]}, "ground_state": {"method": "r²SCAN", "program": "our DFT code", "energy_above_hull_meV_per_atom": 20, "magnetic_order": "none"}, "notes_on_the_results": {"notes": ["VASP then ran DD-RSH-CAM on seven of the defect's structures and on the perfect cell, with the atoms held. Those are the states that were stable in r²SCAN or might become so, with any other spin that lay lowest in PBEsol but that neither of the two could hold, and the hybrid hasn't tested any other charge. The valence-band top is the perfect cell's highest level, moved by r²SCAN's step from its k-point to the true top, and the gap of 4.0 eV is DD-RSH-CAM's by our DFT code. These values leave out spin–orbit coupling, which narrows the ground state's gap by 0.03 eV. DD-RSH-CAM's share of exact exchange falls from 100% at short range to 17% at long range, which is the inverse of the crystal's electronic permittivity, and is half way between at 0.3 Å. Where a band edge is made of d levels whose shell isn't full, DD-RSH-CAM's gap can be far too wide: by 1 to 3 eV in the monoxides from MnO to NiO (Liu et al., 2020, J. Phys.: Condens. Matter 32, 015502). In our tests it is 0.7 eV too wide in TiO₂, whose shell is empty, and in LiCoO₂, whose cobalt has no moment, it is 6.5 eV where HSE06 gives 4.2.", "As the Fermi level rises through the gap, the defect's charge goes from +4 to 0, then −1. (+4/0) lies 0.47 eV above the valence-band top and 3.53 eV below the conduction-band bottom. It takes more than one electron at once (negative U), and there the charge +3 lies 0.41 eV higher, +2 lies 0.17 eV higher and +1 lies 2.70 eV higher. (0/−1) lies 3.61 eV above the valence-band top and 0.39 eV below the conduction-band bottom.", "Counting from the valence-band top, the study from r²SCAN's energies, in HSE06's gap of 3.4 eV, has (+4/0) at 0.10 eV. That puts (+4/0) 3.28 eV below HSE06's conduction-band bottom.", "At a charge of 0, it has 5 O at 1.76 to 2.01 Å, where Zr had 5 O at 1.94 to 2.09 Å. At a charge of −1, with one unpaired electron and 70% of the atoms' spin on one Ti, it has 5 O at 1.77 to 2.01 Å, where Zr had 5 O at 1.94 to 2.09 Å. At a charge of +4, it has 6 O at 1.83 to 2.10 Å, where Zr had 5 O at 1.94 to 2.09 Å, and lies 0.5 Å off the site, and one O atom has moved 1.5 Å off its site, and two O have formed a bond of 1.46 Å.", "At a charge of +3, DD-RSH-CAM leaves a force of 2.4 eV/Å, net of any in the perfect cell, on an atom of a localised state that misses being stable by 0.41 eV, so that state might gain up to some tenths of an eV by relaxing.", "The study in r²SCAN doesn't count a charge of −1, since a carrier is too loosely held there. By that study one electron traps itself in the perfect crystal, and gains 0.20 eV. So the last electron may belong or pass to the host, and that charge may not be stable."], "on_the_method": {"known_error": "This sort of defect wasn't checked systematically, but donors' levels deeper than 0.1 eV were 0.4 eV from measured ones on average, and anion vacancies' 0.2 eV."}}, "run_times": {"this_property": ["Our DFT code, r²SCAN DFPT permittivity and Born charges with their ground state (15 atoms, 48 k-points, further k-points of its own for the field's response): 21 s on 16 vCPUs (AMD EPYC).", "Our DFT code, RPA@r²SCAN dielectric matrix at one q-point with its ground state (15 atoms, 4 k-points, 843 empty bands, 150 eV screening cutoff): 27 s on 16 vCPUs (Intel Xeon).", "Our DFT code, DD-RSH-CAM single point (15 atoms, 48 k-points): 46 s on 16 vCPUs (AMD EPYC).", "Our DFT code, DD-RSH-CAM's screened stand-in single point with band energies (15 atoms, 48 k-points, bands at 4 k-points): 73 s on 16 vCPUs (AMD EPYC).", "Our DFT code, r²SCAN single point (15 atoms, 48 k-points): 14 s on 4 vCPUs (Intel Xeon).", "Our DFT code, HSE06 single point with band energies (15 atoms, 48 k-points, bands at 4 k-points): 63 s on 16 vCPUs (AMD EPYC).", "Our DFT code, r²SCAN single point with band energies (15 atoms, 90 k-points, bands at 4 k-points): 22 s on 4 vCPUs (Intel Xeon).", "Our DFT code, r²SCAN DFPT Γ-point phonons, permittivity and Born charges with their ground state (15 atoms, 48 k-points, further k-points of its own for the field's response): 40 s on 16 vCPUs (AMD EPYC).", "Our DFT code, r²SCAN DFPT Γ-point phonons with their ground state (15 atoms, 240 k-points): 98 s on 16 vCPUs (AMD EPYC).", "pydefect, finite-size charge corrections, 35 runs: 2 to 13 s each on 4 vCPUs (AMD EPYC), summing to 2.1 min.", "Its runs, timed or not, include those on the perfect crystal, and the semilocal search for the defect's structures."]}}